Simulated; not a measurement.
{"formula": "Li3MnO2F2", "space_group": "Cmmm", "property": "magnetocrystalline anisotropy and orbital moments", "method": {"name": "r²SCAN with spin–orbit coupling, in the projected form, by second variation", "program": "dft", "known_error": "Our tests hardly cover such a crystal, and so don't give its error. r²SCAN has no unique form for spins that can tilt. On 60 random magnets with small cells, in the DFT code but with older PAW data and coarser k-meshes, the spin–orbit part in its multicollinear form, which we trust less, differed from the projected form's by a median of 21%, and had the other sign for 6. In the projected form, second variation came within 10% of self-consistent runs for 56 of the 58 of those that had both."}, "notes": ["None of the insulators with first-row d³ or high-spin d⁵ ions that we set against measurement had a measured anisotropy over 0.3 meV per magnetic atom. Where the calculated one was larger, PBE and r²SCAN have differed by as much as a factor of two or three.", "The anisotropy is for 0 K, and includes the dipolar energy. We haven't tested the orbital moments against measurements.", "The remaining notes are on the crystal's structure and ground state.", "In our tests on oxides, the gap in r²SCAN with a U missed measured ones by 0.5 eV on average, and was about as often too wide as too narrow.", "r²SCAN+U can choose the wrong magnetic order, or give one to a crystal that really has none."], "caution": "Some of these results are doubtful; see the notes after them.", "structure": {"cell": {"a": 5.701, "b": 8.71, "c": 2.805}, "sites": [["Li", "2a", 0, 0, 0], ["Li", "4f", 0.25, 0.25, 0.5], ["Mn", "2b", 0.5, 0, 0], ["O", "4h", 0.272, 0, 0.5], ["F", "4i", 0, 0.2394, 0]], "relaxed_in": "r²SCAN+U (U = 1.7 eV on Mn)", "starting_structure": "a calculated one from the Materials Project"}, "values": {"anisotropy_constant_MJ_per_m3": 1.44, "anisotropy_energy_meV_per_magnetic_atom": 0.63, "easy_axis": "b", "hard_axis": "c", "direction_is_clear_of_the_known_error": null, "orbital_moments_μB": {"spins along b": {"Mn": -0.018}, "spins along a": {"Mn": -0.001}}}, "ground_state": {"method": "r²SCAN+U", "program": "dft", "energy_above_hull_meV_per_atom": 34, "magnetic_order": "antiferromagnetic"}, "notes_on_the_results": {"notes": ["In the calculated order, spins are opposed in all of the Mn–Mn pairs at 2.80 Å. The real crystal's pattern can be another.", "These values may be far off, even in sign, since it is an insulator whose Mn has 4 of one spin's d orbitals, and none of the other's, over 80% full.", "Spin–orbit coupling is added to the collinear state by second variation. In r²SCAN the spin moments within atomic spheres are Mn ±3.23, F ±0.04 μB. This calculation leaves out the U, so its moments and gap differ from the ground state's. Without spin–orbit coupling, and on a rough k-mesh, the gap is about 2.7 eV.", "The easiest direction comes out as b. Spins along a cost 0.63 meV per magnetic atom more, and along c, the hardest, 0.70. The barrier between the first two is K = 1.44 MJ/m³. The order has less symmetry than the crystal, and this is for the domain whose spins are reversed by the shortest step along [1 −1 0] and kept by that along [110].", "In meV per magnetic atom, the energy along a less that along b is made of +0.62 from spin–orbit coupling in second variation and +0.01 from the dipolar fields between the atoms (without a sample's shape). Half the change in each element's spin–orbit energy is Li +0.00, Mn +0.65, O −0.01, F −0.01. That splits what two elements cause together equally between them, and would add up to the first part if second order were exact.", "Orbital moments are means over a site's atoms, projected on orthogonalised (Löwdin) atomic orbitals, in second variation, and positive where parallel to the atom's spin.", "The dipolar part is summed over the spin density of the run without spin–orbit coupling. It leaves out each atom's field on itself, taking an atom to be all the points that lie nearest to it. With touching spheres as the atoms, it would be +0.03 meV per magnetic atom, in place of +0.01.", "In its projected form, r²SCAN sees the spin density only along the direction that is being tested, so a tilt of the spins away from that direction has no exchange field.", "The finest k-mesh has 512 points, with a smearing of 0.05 eV. The directions are compared by their free energies at that smearing. The PAW data and the cutoff, of 627 eV, are the defaults of the DFT code.", "The remaining notes are on the crystal's structure and ground state.", "Learned potentials relaxed some other structures of this formula and put them higher, and DFT didn't calculate them, so one may still be lower."]}, "run_times": {"this_property": ["r²SCAN single point (16 atoms, 64 k-points, spin-polarised): 22 s on 4 vCPUs (Intel Xeon).", "NumPy and SciPy, dipolar sum over the spin density: 16 s on 4 vCPUs (Intel Xeon).", "r²SCAN single point with force-theorem magnetic anisotropy, continued from the converged state, 2 runs (16 atoms, 64 k-points, spin-polarised): 86 s and 3.7 min (512-point k-mesh for the non-self-consistent bands) on 4 vCPUs (Intel Xeon).", "Together these used 23 vCPU-minutes."]}}